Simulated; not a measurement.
{"formula": "Zn2SeS", "space_group": "R3m", "property": "phonon spectrum", "method": {"name": "harmonic phonons by finite displacements in r²SCAN", "program": "The DFT code for the forces and phonopy 4.13 for the interpolation, with our own scripts for the force constants and sums", "known_error": "In our tests of r²SCAN on insulators without moments, the highest optical frequency at Γ, without any longitudinal shift, was typically 1.3% from the measured one (91 crystals) and the entropy at 298 K 1.2% (62), with nine in ten within about 6 and 4%, but one soft polar mode was 30% too low."}, "notes": ["The force constants are from frozen waves at 8 distinct wavevectors, on a superlattice that is at least 15 Å across.", "The LO–TO splitting is from Born charges and ε∞ found by perturbation theory with r²SCAN.", "The optical frequencies at Γ are without the shift of the longitudinal modes.", "The sums over the modes are given whether or not the crystal survives to each temperature, and leave out anharmonicity and thermal expansion.", "An instability between the calculated wavevectors could be missed, as could a weak one to a uniform strain.", "The Debye temperature is that of a Debye spectrum with the same mean frequency, and can lie far from the usual one, which rests on the sound waves.", "The dispersion's lines are in the reciprocal axes of the conventional cell, and run from Γ up to the wave that doubles the primitive cell. A point with * is interpolated, which is least sure for the lowest branches, and can make a real mode imaginary. At ζ = 0 the longitudinal modes have their shift for that direction.", "Wavevectors q are in the reciprocal axes of the conventional cell.", "The remaining notes are on the crystal's structure and ground state.", "The gap in r²SCAN is typically 20 to 30% too narrow, by our tests."], "values": {"has_imaginary_modes": false, "highest_frequency_cm-1": 333, "optical_frequencies_at_gamma_cm-1": [63, 63, 188, 210, 217, 217, 260, 260, 301], "highest_longitudinal_frequency_at_gamma_cm-1": 333, "frequencies_at_zone_boundary_cm-1": {"q = (0, 0, 3/2)": [46, 46, 55, 55, 118, 136, 217, 217, 243, 260, 260, 332], "q = (0, 1/2, 1)": [59, 62, 82, 85, 182, 202, 213, 223, 226, 276, 297, 304], "q = (1/2, 0, 1/2)": [68, 87, 95, 101, 170, 174, 220, 223, 225, 276, 307, 309]}, "dispersion_cm-1": {"(ζ, 0, 0)": {"ζ = 0": [0, 0, 0, 63, 63, 188, 210, 217, 230, 260, 301, 304], "ζ = 3/8*": [63, 75, 85, 102, 152, 189, 210, 221, 231, 273, 301, 311], "ζ = 3/4": [63, 69, 77, 98, 129, 159, 217, 219, 234, 268, 299, 315], "ζ = 9/8*": [37, 61, 69, 77, 98, 155, 218, 222, 229, 263, 281, 323], "ζ = 3/2": [59, 62, 82, 85, 182, 202, 213, 223, 226, 276, 297, 304]}, "(ζ, ζ, 0)": {"ζ = 0": [0, 0, 0, 63, 63, 188, 210, 217, 230, 260, 301, 304], "ζ = 1/6*": [52, 77, 89, 101, 124, 180, 207, 223, 233, 273, 300, 310], "ζ = 1/4": [69, 92, 97, 109, 157, 184, 206, 220, 233, 282, 303, 309], "ζ = 1/3*": [77, 87, 97, 110, 173, 182, 211, 213, 236, 286, 301, 309], "ζ = 1/2": [59, 62, 82, 85, 182, 202, 213, 223, 226, 276, 297, 304]}, "(0, 0, ζ)": {"ζ = 0": [0, 0, 0, 63, 63, 188, 217, 217, 234, 260, 260, 333], "ζ = 3/8*": [13, 13, 36, 63, 63, 182, 217, 217, 236, 260, 260, 333], "ζ = 3/4*": [26, 26, 63, 63, 70, 168, 217, 217, 240, 260, 260, 333], "ζ = 9/8*": [38, 38, 59, 59, 99, 151, 217, 217, 242, 260, 260, 333], "ζ = 3/2": [46, 46, 55, 55, 118, 136, 217, 217, 243, 260, 260, 332]}}, "density_of_states": {"bin_width_cm-1": 20, "percent_of_modes": [0, 1, 3, 12, 14, 4, 1, 3, 7, 4, 11, 14, 0, 7, 6, 12, 1]}, "mean_frequency_cm-1": 182, "mean_frequency_by_element_cm-1": {"Zn": 148, "Se": 168, "S": 264}, "debye_temperature_of_the_mean_frequency_K": 350, "widest_gap_cm-1": 17, "branch_groups": [{"branches": 9, "range_cm-1": [0, 243], "kinetic_energy_percent": {"Zn": 62, "Se": 33}}, {"branches": 3, "range_cm-1": [260, 333], "kinetic_energy_percent": {"S": 83, "Zn": 15}}], "zero_point_energy_meV_per_atom": 33.9, "vibrational_free_energy_meV_per_atom": {"50 K": 33, "100 K": 29, "200 K": 11, "298 K": -18, "600 K": -149, "1000 K": -382}, "vibrational_entropy_J_per_K_mol_atoms": {"50 K": 3.7, "100 K": 11.1, "200 K": 23.8, "298 K": 32.7, "600 K": 49.4, "1000 K": 62.0}, "isochoric_heat_capacity_J_per_K_mol_atoms": {"50 K": 7.0, "100 K": 14.7, "200 K": 21.2, "298 K": 23.1, "600 K": 24.5, "1000 K": 24.8}, "isochoric_specific_heat_at_298_K_J_per_g_K": 0.382, "mean_on_site_force_constant_N_per_m": {"Zn": 105, "Se": 154, "S": 142}, "rms_displacement_along_one_axis_at_298_K_Å": {"Zn": 0.108, "Se": 0.094, "S": 0.093}, "rms_displacement_along_one_axis_at_0_K_Å": {"Zn": 0.048, "Se": 0.041, "S": 0.05}, "rms_displacement_by_axis_at_298_K_Å": {"Zn": {"c": 0.107, "perpendicular to c": 0.108}, "Se": {"c": 0.092, "perpendicular to c": 0.095}, "S": {"c": 0.093, "perpendicular to c": 0.093}}}, "structure": {"cell": {"a": 3.908, "c": 19.163}, "sites": [["Zn", "3a", 0, 0, 0], ["Zn", "3a", 0, 0, 0.4926], ["Se", "3a", 0, 0, 0.6207], ["S", "3a", 0, 0, 0.1216]], "relaxed_in": "r²SCAN", "starting_structure": "a calculated one from the Materials Project"}, "ground_state": {"method": "r²SCAN", "program": "dft", "energy_above_hull_meV_per_atom": 13, "magnetic_order": "none"}, "notes_on_the_results": {"notes": ["The zone's boundary is listed only where a wave doubles the cell. The softest mode there has 50% of its kinetic energy on Zn and 49% on Se, and moves the atoms mostly perpendicular to c."]}, "run_times": {"this_property": ["r²SCAN single point, 29 runs: from 8 s (4 atoms, 256 k-points) to 32 s (8 atoms, 128 k-points) on 4 vCPUs (AMD EPYC), summing to 8.4 min.", "r²SCAN single point, 29 runs (16 atoms, 64 k-points): 9 to 21 s each on 16 vCPUs (AMD EPYC), summing to 6.3 min.", "r²SCAN DFPT permittivity and Born charges with their ground state (4 atoms, 196 k-points, further k-points of its own for the field's response): 28 s on 4 vCPUs (AMD EPYC).", "phonopy, phonon spectrum and thermal properties from given force constants (4 atoms): 3 s on 4 vCPUs (AMD EPYC).", "phonopy, phonon density of states from given force constants (4 atoms): 2 s on 4 vCPUs (AMD EPYC).", "phonopy, phonon dispersion from given force constants (4 atoms): 2 s on 4 vCPUs (AMD EPYC).", "Together these used 2.3 vCPU-hours."]}}